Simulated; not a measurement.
{"formula": "RbKTeSe4", "space_group": "Cm", "property": "spin–orbit splittings at the band edges", "method": {"name": "r²SCAN with spin–orbit coupling", "program": "dft", "known_error": "In our tests on 11 semiconductors with no atom heavier than tellurium, r²SCAN's split-off energies were typically 5% under the measured ones (in Carrier and Wei, arXiv:cond-mat/0403409), while its gaps are usually too narrow, and its spin splittings have had only one test against measurement (Sakano et al., arXiv:1205.3005)."}, "notes": ["The bands, and so the gap, were made self-consistent with spin–orbit coupling, with no atom moved.", "Coordinates of k are in the reciprocal axes of the conventional cell.", "The remaining notes are on the crystal's structure and ground state.", "Without spin–orbit coupling, a narrow gap in r²SCAN+rVV10 of a compound of Sb, Te, Hg or Tl can be too wide as well as too narrow."], "values": {"r²SCAN_gap_without_the_coupling_eV": 1.08, "r²SCAN_gap_with_the_coupling_eV": 1.05, "valence_top_at": "Γ", "conduction_bottom_at": "near k = (0.99, 0.3, −0.5)", "valence_spin_splitting_meV": 0, "valence_spin_splitting_coefficient_α_eV_Å": "under 0.05", "conduction_spin_splitting_meV": 16}, "structure": {"cell": {"a": 10.777, "b": 8.463, "c": 5.264, "beta": 116.21}, "sites": [["Rb", "2a", 0, 0, 0], ["K", "2a", 0.3556, 0, 0.6678], ["Te", "2a", 0.6777, 0, 0.3327], ["Se", "4b", 0.0914, 0.2607, 0.5951], ["Se", "4b", 0.2646, 0.2578, 0.0737]], "relaxed_in": "r²SCAN+rVV10", "starting_structure": "a calculated one from the Open Quantum Materials Database"}, "ground_state": {"method": "r²SCAN+rVV10", "program": "dft", "energy_above_hull_meV_per_atom": 3, "magnetic_order": "none"}, "notes_on_the_results": {"notes": ["Without the coupling, neither edge is a threefold level that lies clear of the other bands, so no split-off energy is given.", "Spins at the valence edge: the band's two branches lie within 1 meV of each other. Near Γ they have no splitting that is linear in k, or one with a coefficient under 0.05 eV Å. The fit gives about 0.012, which is too small to be resolved here.", "Spins at the conduction edge: the band's two branches lie 16 meV apart, with their spins along [3 0 2]. The edge is a valley away from the k-points at which time reversal makes them meet, so it has no linear coefficient. Of such points the band comes nearest to the edge at the zone-boundary point k = (1, 0, −0.5), 31 meV higher, near which its branches part by 2αk, with α of 0.07 eV Å along [0 1 0] and next to nothing across it."]}, "run_times": {"this_property": ["r²SCAN single point, 2 runs (7 atoms): 13 s (45 k-points) and 26 s (180 k-points) on 4 vCPUs (Intel Xeon).", "r²SCAN single point with band energies, 4 runs (7 atoms, 45 k-points): from 15 s (bands at 17 k-points) to 34 s (bands at 79 k-points) on 4 vCPUs (Intel Xeon), summing to 85 s.", "r²SCAN+SOC single point with band energies (7 atoms, 45 k-points, with a search for the band edges over many further k-points): 34 s on 16 vCPUs (Intel Xeon).", "Together these used 17 vCPU-minutes."]}}